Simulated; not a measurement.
{"formula": "IrPd2Sn4", "space_group": "R-3m", "property": "relaxed structure and formation energy", "method": {"name": "r²SCAN", "program": "our DFT code", "known_error": "On alloys and other crystals with few anions or none in our tests, it missed measured formation enthalpies by 0.05 eV per atom and volumes by 1.5% on average. Its competing phases and elements may have used any of our builds. Put on one zero, their energies agreed within 0.13 meV per atom in nine of ten, but about one magnetic run in fifty ended in another state."}, "notes": ["A learned potential took the relaxation's first steps, and DFT finished it. No distortion of lower symmetry was looked for, except any that an order of spins or orbitals brings, so the crystal may be unstable against one.", "The values with spin–orbit coupling rest on a further run, with no atom moved. All the others leave it out. In our tests on six compounds, our DFT code and VASP differed by 0.01 eV per atom on average in the coupling's effect on the formation energy.", "The hull is built from a list of measured and predicted phases of these elements, in the same method. Most of those were relaxed by a learned potential and then loosely by DFT, which in a few left the potential's cell as it was.", "In our tests the cohesive energies of 22 transition metals missed by 0.4 eV per atom on average, and a compound carries its elements' errors in proportion.", "The states at the Fermi level are averaged over about 0.1 eV.", "A label such as Sn1 counts that element's sites, in the structure's order.", "The formation energy is relative to fcc Ir, fcc Pd (ferromagnetic in r²SCAN, unlike the real metal; the moments lower that metal by about 10 meV per Pd atom) and grey Sn.", "Our list of phases has no other structure of this formula, so none was compared.", "r²SCAN puts grey tin, the reference for Sn, about 0.1 eV per atom too far below white tin, the metal (against the real difference in Mehl et al., arXiv:2010.07168). So a metal's formation energy can be about 0.1 eV too high for each Sn atom, as our fit to measured intermetallics also finds, with a wide scatter. That changes its energy above the hull only where elemental Sn is a competing phase."], "values": {"formation_energy_eV_per_atom": -0.345, "energy_above_hull_meV_per_atom": 70, "cohesive_energy_eV_per_atom": 4.4, "band_gap_eV": 0.0, "states_at_fermi_level_per_eV_per_atom": 0.33, "unenhanced_sommerfeld_coefficient_mJ_per_K2_per_mol_of_atoms": 0.78, "density_g_per_cm3": 9.95, "volume_Å3_per_atom": 20.98, "magnetic_order": "none", "formation_energy_with_spin_orbit_eV_per_atom": -0.334, "band_gap_with_spin_orbit_eV": 0.0, "states_at_fermi_level_with_spin_orbit_per_eV_per_atom": 0.34, "dimensions_of_bonding": 3, "is_polar": false, "nearest_neighbours_Å": {"Pd–Sn": 2.67, "Ir–Sn": 2.72}, "neighbours": {"Ir": "6 Sn at 2.72 Å and 2 Pd at 2.77 Å", "Pd": "7 Sn (3 at 2.67, 3 at 2.88 and 1 at 2.92 Å) and 1 Ir at 2.77 Å", "Sn1": "4 Pd (3 at 2.67 and 1 at 2.92 Å) and 3 Sn at 3.05 Å", "Sn2": "3 Ir at 2.72 Å, 3 Pd at 2.88 Å and 3 Sn at 3.44 Å"}, "lowest_mixture_of_other_formulas": [{"formula": "PdSn", "space_group": "Pnma", "share_of_atoms": 0.571, "formation_energy_eV_per_atom": -0.503, "structure_is_from": "the Materials Project"}, {"formula": "IrSn2", "space_group": "Fm-3m", "share_of_atoms": 0.429, "formation_energy_eV_per_atom": -0.298, "structure_is_from": "the Materials Project"}], "energy_above_that_mixture_meV_per_atom": 70}, "structure": {"cell": {"a": 4.214, "c": 28.644}, "sites": [["Ir", "3a", 0, 0, 0], ["Pd", "6c", 0, 0, 0.0966], ["Sn", "6c", 0, 0, 0.1986], ["Sn", "6c", 0, 0, 0.3759]], "relaxed_in": "r²SCAN", "before_relaxation": {"source": "a calculated one from the Alexandria database", "space_group": "R-3m", "cell": {"a": 4.257, "c": 28.807}, "sites": [["Ir", "3a", 0, 0, 0], ["Pd", "6c", 0, 0, 0.0964], ["Sn", "6c", 0, 0, 0.1985], ["Sn", "6c", 0, 0, 0.3759]]}}, "notes_on_the_results": {"notes": ["No lower state came from starting with parallel or opposed spins."]}, "run_times": {"relaxation_and_ground_state": ["The learned potential PET-MAD, first guess at the structure, which DFT may not use (7 atoms): 10 s on 4 vCPUs (AMD EPYC).", "Our DFT code, r²SCAN single point, 7 runs (7 atoms): from 5 s (100 k-points, spin-polarised) to 13 s (338 k-points, spin-polarised, light settings) on 4 vCPUs (AMD EPYC), summing to 59 s.", "Our DFT code, r²SCAN single point, 3 runs (14 atoms, spin-polarised, light settings): from 9 s (169 k-points) to 19 s (196 k-points) on 16 vCPUs (AMD EPYC), summing to 45 s.", "Our DFT code, r²SCAN relaxation (7 atoms, 338 k-points, 5 steps): 11 s on 4 vCPUs (AMD EPYC).", "Our DFT code, r²SCAN single point with band energies (7 atoms, 392 k-points, bands at 180 k-points): 9 s on 16 vCPUs (AMD EPYC).", "Our DFT code, r²SCAN single point with density of states (7 atoms, 121 k-points, 968-point k-mesh for the density of states): 13 s on 4 vCPUs (AMD EPYC).", "Our DFT code, r²SCAN+SOC single point with density of states (7 atoms, 121 k-points, 968-point k-mesh for the density of states): 24 s on 16 vCPUs (Intel Xeon).", "Together these used 27 vCPU-minutes."]}}